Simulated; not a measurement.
{"formula": "Ti3Ru4Zn", "space_group": "R-3m", "property": "orbital make-up of the electronic states", "method": {"name": "r²SCAN, with Löwdin's projections of the states", "program": "our DFT code", "known_error": "In our tests on 61 crystals, our DFT code and VASP agreed within 0.05 eV on a centre and 1 point on a share nine times in ten, but another choice of orbitals often changes a share by 10 to 60% of itself, and typically moves a centre by 0.1 eV, or by 0.3 for an early metal's d and 0.7 for a metal's p."}, "notes": ["Our DFT code projects the states on free atoms' orbitals, made orthogonal by Löwdin's method, and our own script averages over energy, so counts and shares are approximate.", "A shell's centre is the mean energy of the middle 80% of its filled states, over all its element's atoms, and its marks are the means around their 10% and 90% points. Its count includes its share of the bonds, so a formally empty shell has one too.", "In our tests against measurement (in arXiv:1505.05245 and arXiv:2007.11150), r²SCAN put the d states of Zn and Cd 1.6 to 3.2 eV too high.", "Energies are from the Fermi level, and states are counted down to −12 eV, or −17 for Ti 3d and Zn 3d. A shell may have gaps between its marks, so its centre is a mean and needn't be a level. Weight in a distant band can pull a mark far out, and the centre too.", "Densities of states are of both spins, and are converged to about 5%, except beside narrow peaks and in dips. Those at the Fermi level are averaged over about 0.1 eV, so beside a steep edge they take in its tail.", "The rest of the states lies in shells that aren't named, such as most elements' outer s, or in no orbital, as between the atoms. Most metals' empty p shells aren't projected on, so their neighbours' counts and shares take in part of that weight."], "values": {"filled_shells": {"Ti 3d": {"electrons_per_atom": 2.8, "centre_eV": -2.32, "lower_mark_eV": -4.1, "upper_mark_eV": -0.7}, "Ru 4d": {"electrons_per_atom": 7.5, "centre_eV": -2.38, "lower_mark_eV": -4.1, "upper_mark_eV": -0.8}, "Zn 3d": {"electrons_per_atom": 9.9, "centre_eV": -6.89, "lower_mark_eV": -7.0, "upper_mark_eV": -6.3}}, "states_at_the_fermi_level_per_eV_per_atom": 0.59, "mean_states_per_eV_per_atom_in_ranges_from_the_fermi_level": {"−1.5 to 0 eV": 1.02, "−0.3 to 0 eV": 0.62, "0 to 0.3 eV": 0.53, "0 to 1.5 eV": 0.33}, "shares_at_the_fermi_level_percent": {"Ru 4d": 44, "Ti 3d": 30, "Zn 3d": 1, "the rest": 25}, "states_at_the_fermi_level_per_eV_per_atom_of_its_element": {"Ti 3d": 0.48, "Ru 4d": 0.52, "Zn 3d": 0.041}}, "structure": {"cell": {"a": 4.319, "c": 20.926}, "sites": [["Ti", "3a", 0, 0, 0], ["Ti", "6c", 0, 0, 0.2447], ["Ru", "6c", 0, 0, 0.1216], ["Ru", "6c", 0, 0, 0.3742], ["Zn", "3b", 0, 0, 0.5]], "relaxed_in": "r²SCAN", "starting_structure": "a guess, made by putting other elements into another crystal's structure, and relaxing or resizing it with learned potentials"}, "ground_state": {"method": "r²SCAN", "program": "our DFT code", "energy_above_hull_meV_per_atom": 4, "magnetic_order": "none"}, "notes_on_the_results": {"notes": ["Within 1.5 eV of the Fermi level the density of states, per eV and atom and averaged over about 0.1 eV, is highest (1.55) at −1.10 eV. Within 1.5 eV of the Fermi level it is lowest (0.046) at +0.80 eV."]}, "run_times": {"this_property": ["Our DFT code, r²SCAN single point with density of states (8 atoms, 10×10×10 k-mesh, 18×18×18 k-mesh for the density of states): 28 s on 16 vCPUs (AMD EPYC)."]}}